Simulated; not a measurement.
{"formula": "PbS3O10", "space_group": "Pbcn", "property": "band gap under pressure", "method": {"name": "r²SCAN, from cells of slightly less and more volume with the shape and atoms relaxed, at 0 K", "program": "dft", "known_error": "In our tests of r²SCAN on nine mostly stiff crystals without moments, the gap's dE/d ln V was on average 1.0 eV from the measured one and its dE/dP 7 meV per GPa, though a soft crystal's error per GPa can be many times that."}, "notes": ["The slopes leave out spin–orbit coupling, which can change them.", "The remaining notes are on the crystal's structure and ground state.", "The gap in r²SCAN is typically 20 to 30% too narrow, by our tests.", "With spin–orbit coupling a gap in r²SCAN is usually too narrow, so it needn't be nearer the real one than the gap without."], "caution": "The crystal's structure or ground state is in some doubt; see the notes after the results.", "structure": {"cell": {"a": 11.059, "b": 8.636, "c": 8.049}, "sites": [["Pb", "4c", 0, 0.211, 0.25], ["S", "4c", 0, 0.7857, 0.25], ["S", "8d", 0.1745, 0.4302, 0.597], ["O", "8d", 0.0071, 0.13, 0.9022], ["O", "8d", 0.1037, 0.4292, 0.0992], ["O", "8d", 0.1122, 0.3236, 0.755], ["O", "8d", 0.1608, 0.3368, 0.45], ["O", "8d", 0.2052, 0.0569, 0.1623]], "relaxed_in": "r²SCAN", "starting_structure": "a calculated one from the Materials Project"}, "values": {"gap_slope_with_pressure_meV_per_GPa": 96.8, "gap_slope_with_log_volume_eV": -2.72, "least_direct_gap_slope_with_log_volume_eV": -2.67, "hydrostatic_bulk_modulus_GPa": 28.1}, "ground_state": {"method": "r²SCAN", "program": "dft", "energy_above_hull_meV_per_atom": 0, "band_gap_eV": 5.6, "band_gap_with_spin_orbit_eV": 4.77, "magnetic_order": "none"}, "notes_on_the_results": {"notes": ["With 2% less and more volume (steps of 0.02 in ln V), and the shape and atoms relaxed, the pressure changes by +0.61 and −0.51 GPa, which is a bulk modulus of 28.1 GPa. Each 1% of volume changes a by 0.25%, b by 0.47% and c by 0.27%.", "The r²SCAN gap changes by +57 meV when squeezed and by −52 meV when stretched, so dE/d ln V is −2.72 eV and dE/dP is 96.8 meV per GPa.", "The least direct gap changes by +54 meV when squeezed and by −53 meV when stretched, so its dE/d ln V is −2.67 eV and its dE/dP is 95.0 meV per GPa.", "The remaining notes are on the crystal's structure and ground state.", "The ground state's band edges weren't searched for again with spin–orbit coupling, so its gap with that may be too wide."]}, "run_times": {"this_property": ["r²SCAN relaxation in a fixed cell, 8 runs (56 atoms, 72 k-points): from 22 s (2 steps) to 2.1 min (8 steps) on 16 vCPUs, summing to 7.4 min.", "r²SCAN single point with band energies, 3 runs (56 atoms, 18 k-points): from 13 s (bands at 23 k-points) to 79 s (bands at 46 k-points) on 16 vCPUs, summing to 1.8 min.", "Together these used 2.4 vCPU-hours."]}}